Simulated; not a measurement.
{"series": "Capture at the levels of O_N–O_i in β-Si₃N₄", "what_changes": "the charge", "about": "These values are gathered from the members' own records, and the series may have further members that aren't given here. A pair of members is compared in the methods that have both. The methods disagree on it if two put it in opposite orders, each by more than any stated margin, and it's otherwise too close to tell if one is within that margin. Signs are counted likewise. A percentage is null where the mean size is within the margin. Agreement between methods doesn't show that they're right.", "quantities": [{"quantity": "the level above the valence band, in eV", "methods_and_checks": ["DFT, in supercells of 120 to 224 sites, with the screened hybrid HSE06, r²SCAN with 1/ε∞ of exact exchange (DD-r²SCAN), the middle-range hybrid HISS and plain r²SCAN. Each has its own band edges and its own curves, along the line between the two charges' minima. A small v is a vacancy. HSE06's levels passed their lab check, missing 55 measured ones, mostly in Si, Ge and GaN, by 0.13 eV on average (10% of the gap), while HISS's and r²SCAN's failed it. HSE06's differences within a host missed by 0.14 eV, nearly their own mean size, its only three in oxides were about 0.4 eV too shallow, and no gate oxide or silicon nitride was checked."], "members": [{"member": "(0/-1)", "note": "It lies on site 1 of N's 2 kinds (3 Si at a mean 1.73 Å in the crystal).", "HSE06": 1.29, "DD-r²SCAN": 1.92, "HISS": 1.77, "r²SCAN": 0.78}, {"member": "(-2/-3)", "note": "It lies on site 2 of N's 2 kinds (3 Si at a mean 1.74 Å in the crystal). -2 is never the stable charge. Its own record has further notes.", "HSE06": 4.63, "DD-r²SCAN": 5.35, "HISS": 5.27, "r²SCAN": 4.1}], "agreement": {"margin": 0.03, "all methods": {"on_each_member's_sign": {"agree": 2, "disagree": 0}, "on_each_pair's_order": {"agree": 1, "disagree": 0}}, "DD-r²SCAN against HSE06": {"on_each_member's_sign": {"agree": 2, "disagree": 0}, "on_each_pair's_order": {"agree": 1, "disagree": 0}, "mean_difference": 0.675, "mean_absolute_difference_as_percent_of_the_mean_size": 22.8, "mean_absolute_difference_in_changes_between_members_as_percent_of_their_mean_size": 2.7}, "HISS against HSE06": {"on_each_member's_sign": {"agree": 2, "disagree": 0}, "on_each_pair's_order": {"agree": 1, "disagree": 0}, "mean_difference": 0.56, "mean_absolute_difference_as_percent_of_the_mean_size": 18.9, "mean_absolute_difference_in_changes_between_members_as_percent_of_their_mean_size": 4.8}, "r²SCAN against HSE06": {"on_each_member's_sign": {"agree": 2, "disagree": 0}, "on_each_pair's_order": {"agree": 1, "disagree": 0}, "mean_difference": -0.52, "mean_absolute_difference_as_percent_of_the_mean_size": 17.6, "mean_absolute_difference_in_changes_between_members_as_percent_of_their_mean_size": 0.6}}}, {"quantity": "the mean of the two charges' relaxation energies, in eV", "methods_and_checks": ["DFT, in supercells of 120 to 224 sites, with the screened hybrid HSE06, r²SCAN with 1/ε∞ of exact exchange (DD-r²SCAN), the middle-range hybrid HISS and plain r²SCAN. Each has its own band edges and its own curves, along the line between the two charges' minima. A small v is a vacancy. These missed their lab check: 20 in HSE06, mostly in GaN, were too large by 0.17 eV on average (53% of their mean), as an offset and not a factor, though changes within a host were good to 28%."], "members": [{"member": "(0/-1)", "note": "It lies on site 1 of N's 2 kinds (3 Si at a mean 1.73 Å in the crystal). HSE06's, DD-r²SCAN's, HISS's and r²SCAN's rest on an extended curve.", "HSE06": 1.44, "DD-r²SCAN": 1.55, "HISS": 1.6, "r²SCAN": 1.26}, {"member": "(-2/-3)", "note": "It lies on site 2 of N's 2 kinds (3 Si at a mean 1.74 Å in the crystal). -2 is never the stable charge. Its own record has further notes.", "HSE06": 1.77, "DD-r²SCAN": 1.94, "HISS": 2.01, "r²SCAN": 1.7}], "agreement": {"margin": 0.03, "all methods": {"on_each_member's_sign": {"agree": 2, "disagree": 0}, "on_each_pair's_order": {"agree": 1, "disagree": 0}}, "DD-r²SCAN against HSE06": {"on_each_member's_sign": {"agree": 2, "disagree": 0}, "on_each_pair's_order": {"agree": 1, "disagree": 0}, "mean_difference": 0.14, "mean_absolute_difference_as_percent_of_the_mean_size": 8.7, "mean_absolute_difference_in_changes_between_members_as_percent_of_their_mean_size": 18.2}, "HISS against HSE06": {"on_each_member's_sign": {"agree": 2, "disagree": 0}, "on_each_pair's_order": {"agree": 1, "disagree": 0}, "mean_difference": 0.2, "mean_absolute_difference_as_percent_of_the_mean_size": 12.5, "mean_absolute_difference_in_changes_between_members_as_percent_of_their_mean_size": 24.2}, "r²SCAN against HSE06": {"on_each_member's_sign": {"agree": 2, "disagree": 0}, "on_each_pair's_order": {"agree": 1, "disagree": 0}, "mean_difference": -0.125, "mean_absolute_difference_as_percent_of_the_mean_size": 7.8, "mean_absolute_difference_in_changes_between_members_as_percent_of_their_mean_size": 33.3}}}]}